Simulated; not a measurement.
{"formula": "SrNiAu11", "space_group": "C2/m", "property": "Bader charges", "method": {"name": "r²SCAN, with Bader's analysis of the density", "program": "our DFT code", "known_error": "In our tests on over 100 crystals, our DFT code's and VASP's mean charges of an element differed by 0.01 e in the median, and by about 0.3 e at most, in perchlorates, where our DFT code's match a calculation with all the electrons."}, "notes": ["Sites are numbered by element in the order of the structure's list, and are given only where an element's atoms differ by 0.05 e or more.", "A Bader charge is not an oxidation state: in a salt it's usually smaller, and in an alloy it also counts how the atoms share the space.", "Our own script averages the atoms' charges, and gives any maximum of the density on a bond between two like atoms of a non-metal or metalloid to those atoms.", "Electrons between the atoms, as in an electride, count as an atom's unless the density has a maximum there.", "The values leave out spin–orbit coupling."], "caution": "The crystal's structure or ground state is in some doubt; see the notes after the results.", "values": {"mean_charges_e": {"Sr": 1.51, "Ni": 0.34, "Au": -0.17}, "charges_of_unlike_sites_e": {"Au1": -0.17, "Au2": -0.13, "Au3": -0.2, "Au4": -0.16}, "mean_basin_volumes_Å3": {"Sr": 17.7, "Ni": 11.6, "Au": 19.5}}, "structure": {"cell": {"a": 5.6, "b": 13.21, "c": 7.153, "beta": 112.8}, "sites": [["Sr", "2a", 0, 0, 0], ["Ni", "2d", 0, 0.5, 0.5], ["Au", "2c", 0, 0, 0.5], ["Au", "4e", 0.25, 0.25, 0], ["Au", "8j", 0.1005, 0.3937, 0.2209], ["Au", "8j", 0.2012, 0.1685, 0.3569]], "relaxed_in": "r²SCAN", "starting_structure": "a calculated one from the Alexandria database"}, "ground_state": {"method": "r²SCAN", "program": "our DFT code", "energy_above_hull_meV_per_atom": 24, "magnetic_order": "antiferromagnetic"}, "notes_on_the_results": {"notes": ["The remaining notes are on the crystal's structure and ground state.", "DFT often gives a metal weak moments that the real one lacks, so this one's may not be real."]}, "run_times": {"this_property": ["Our DFT code, r²SCAN single point with Bader charges (26 atoms, 192 k-points, spin-polarised): 3.9 min on 16 vCPUs (AMD EPYC)."]}}